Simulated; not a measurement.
{"formula": "ZrTi5Ru6", "space_group": "Immm", "property": "Bader charges", "method": {"name": "r²SCAN, with Bader's analysis of the density", "program": "our DFT code", "known_error": "In our tests on over 100 crystals, our DFT code's and VASP's mean charges of an element differed by 0.01 e in the median, and by about 0.3 e at most, in perchlorates, where our DFT code's match a calculation with all the electrons."}, "notes": ["A Bader charge is not an oxidation state: in a salt it's usually smaller, and in an alloy it also counts how the atoms share the space.", "Our own script averages the atoms' charges, and gives any maximum of the density on a bond between two like atoms of a non-metal or metalloid to those atoms.", "Electrons between the atoms, as in an electride, count as an atom's unless the density has a maximum there."], "structure": {"cell": {"a": 4.381, "b": 6.211, "c": 13.153}, "sites": [["Zr", "2a", 0, 0, 0], ["Ti", "2d", 0.5, 0, 0.5], ["Ti", "4i", 0, 0, 0.3337], ["Ti", "4j", 0.5, 0, 0.1704], ["Ru", "4h", 0, 0.2426, 0.5], ["Ru", "8l", 0, 0.2534, 0.1693]], "relaxed_in": "r²SCAN", "starting_structure": "a calculated one from the Alexandria database"}, "values": {"mean_charges_e": {"Zr": 1.54, "Ti": 1.45, "Ru": -1.46}, "mean_basin_volumes_Å3": {"Zr": 12.1, "Ti": 9.3, "Ru": 20.1}}, "ground_state": {"method": "r²SCAN", "program": "our DFT code", "energy_above_hull_meV_per_atom": 27, "magnetic_order": "none"}, "run_times": {"this_property": ["Our DFT code, r²SCAN single point with Bader charges (12 atoms, 480 k-points): 75 s on 4 vCPUs (Intel Xeon)."]}}